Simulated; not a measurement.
{"formula": "ZnInAsTe", "space_group": "R3m", "property": "point defect", "of": {"defect": "Te vacancy"}, "method": {"name": "DD-RSH-CAM supercell at one k-point, with the atoms held where r²SCAN+rVV10 left them after a search in PBEsol, and corrected for its size", "program": "VASP 6.6.1, with our DFT code for the band gap and the permittivities, and pydefect 0.10.1 for the correction", "known_error": "Seven anion vacancies' levels were 0.2 eV from measured ones on average."}, "notes": ["Charges from +2 to 0 were calculated, in a supercell of 48 atoms whose images lie 11.4 Å apart. There, at one mean-value k-point, away from Γ, VASP relaxed eight defect structures with PBEsol, and then, with r²SCAN+rVV10, the best at each charge that the defect held. A relaxation stops, often at its first step in the second functional, once it is predicted to gain under 4 meV more in the first or 8 meV in the second, and that gain is counted. One that runs out of steps may have up to 50 meV left. The size correction (after Kumagai and Oba) uses a static permittivity of 12.9.", "Only the nearest neighbours are listed, so longer bonds may be left out.", "The remaining notes are on the crystal's structure and ground state.", "Without spin–orbit coupling, a narrow gap in r²SCAN+rVV10 of a compound of Sb, Te, Hg or Tl can be too wide as well as too narrow.", "With spin–orbit coupling a gap in r²SCAN+rVV10 is usually too narrow, so it needn't be nearer the real one than the gap without."], "caution": "Some of these results are doubtful; see the notes after them.", "structure": {"cell": {"a": 4.303, "c": 21.095}, "sites": [["Zn", "3a", 0, 0, 0], ["In", "3a", 0, 0, 0.4875], ["As", "3a", 0, 0, 0.1149], ["Te", "3a", 0, 0, 0.6227]], "relaxed_in": "r²SCAN+rVV10", "starting_structure": "a calculated one, made by putting other elements into a structure from the Materials Project or the Crystallography Open Database and relaxing it with the learned potential PET-OMat"}, "values": {"host_band_gap_eV": 1.21, "stable_charges": [2, 0], "further_charges_may_be_stable": true, "transition_levels": [{"charges": "+2/0", "above_valence_band_eV": 0.77, "below_conduction_band_eV": 0.44}]}, "ground_state": {"method": "r²SCAN+rVV10", "program": "our DFT code", "energy_above_hull_meV_per_atom": 10, "magnetic_order": "none"}, "notes_on_the_results": {"notes": ["VASP then ran DD-RSH-CAM on three of the defect's structures and on the perfect cell, with the atoms held. Those are the states that were stable in r²SCAN or might become so, and the hybrid hasn't tested any other charge. The valence-band top is the perfect cell's highest level, moved by r²SCAN's step from its k-point to the true top, and the gap of 1.2 eV is DD-RSH-CAM's by our DFT code. These values leave out spin–orbit coupling, which narrows the ground state's gap by 0.19 eV. DD-RSH-CAM's share of exact exchange falls from 100% at short range to 10% at long range, which is the inverse of the crystal's electronic permittivity, and is half way between at 0.4 Å.", "As the Fermi level rises through the gap, the defect's charge goes from +2 to 0. (+2/0) lies 0.77 eV above the valence-band top and 0.44 eV below the conduction-band bottom. It takes more than one electron at once (negative U), and there the charge +1 lies 0.19 eV higher. No negative state was found to be stable in the gap.", "Counting from the valence-band top, the study from r²SCAN+rVV10's energies, in HSE06's gap of 1.0 eV, has (+2/0) at 0.59 eV. That puts (+2/0) 0.42 eV below HSE06's conduction-band bottom.", "At a charge of +2, its 3 nearest Zn (at first 2.65 Å away) move about 0.5 Å outwards, and its nearest In (at first 2.85 Å away) moves about 0.45 Å outwards. At a charge of 0, one In atom nearby moves 1.1 Å towards the site, and then has 3 As at 2.85 to 2.88 Å.", "No run was made at a negative charge, since the search stops where PBEsol shows no level of the defect's own for more electrons, so such a state isn't ruled out.", "The study in r²SCAN has these doubts, which the hybrid hasn't tested. With the Fermi level at the conduction-band bottom, As on Te's site and a distant vacancy of As together cost 0.5 eV less, so there this vacancy may turn into such a pair."]}, "run_times": {"this_property": ["Our DFT code, r²SCAN DFPT permittivity and Born charges with their ground state (4 atoms, 392 k-points, further k-points of its own for the field's response): 95 s on 4 vCPUs (AMD EPYC 9R45).", "Our DFT code, RPA@r²SCAN dielectric matrix at one q-point with its ground state (4 atoms, 4 k-points, 1,012 empty bands, 150 eV screening cutoff): 5 s on 16 vCPUs (AMD EPYC).", "Our DFT code, DD-RSH-CAM single point (4 atoms, 196 k-points): 34 s on 16 vCPUs (AMD EPYC).", "Our DFT code, DD-RSH-CAM's screened stand-in single point with band energies (4 atoms, 196 k-points, bands at 2 k-points): 59 s on 16 vCPUs (AMD EPYC).", "Our DFT code, r²SCAN single point, 2 runs (4 atoms): 5 s (108 k-points) and 6 s (392 k-points) on 4 vCPUs.", "Our DFT code, r²SCAN single point with band energies, 5 runs (4 atoms, 196 k-points): from 7 s (bands at 4 k-points) to 19 s (bands at 150 k-points) on 4 vCPUs, summing to 52 s.", "Our DFT code, HSE06 single point with band energies (4 atoms, 196 k-points, bands at 2 k-points): 53 s on 16 vCPUs (AMD EPYC).", "Our DFT code, r²SCAN DFPT Γ-point phonons, permittivity and Born charges with their ground state (4 atoms, 392 k-points, further k-points of its own for the field's response): 73 s on 16 vCPUs (AMD EPYC).", "pydefect, finite-size charge corrections, 10 runs: 2 to 3 s each on 4 vCPUs, summing to 22 s.", "Its runs, timed or not, include those on the perfect crystal, and the semilocal search for the defect's structures."]}}